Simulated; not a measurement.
{"material": "amorphous In₆₄Zn₃₆ oxide", "nominal_atomic_percent": {"In": 27.59, "O": 56.9, "Zn": 15.52}, "how_its_cells_were_made": "The learned potential PET-MAD-S 1.6 cooled 6 melts of about 101 atoms (starting temperature 3200 to 3600 K) at 70 to 80 K/ps, with its pressure corrected to DFT's, to 45% of their starting temperature, and then to 300 K in a few ps. VASP, in r²SCAN+rVV10 without spin, then relaxed each glass's atoms and volume at 0 K. Springs kept the hot anions from pairing. So fast a quench leaves more disorder than a real glass has, and the composition may really crystallise or unmix.", "cells": 6, "density": {"method": "The volume that VASP's r²SCAN+rVV10 gave after the learned potential's quench.", "known_error": "It was 4% from the measured density (root mean square) in 45 oxide glasses and dense films.", "g_per_cm3": 6.55}, "thermal_conductivity": {"method": "Calculated by the harmonic theory of Allen and Feldman, in r²SCAN+rVV10 without spin, by our plane-wave PAW DFT code. That relaxed each cell's atoms again at its volume, to 0.003 eV/Å, and found its force constants by perturbation theory, at 500 eV and Γ. They were interpolated to 4×4×4 wavevectors, with the long-ranged forces of the Born charges. A mode's diffusivity sums its couplings to the others by the heat flux, and we gave that sum's delta function a Gaussian's standard deviation of 0.89 to 0.97 meV, which is four spacings of the lower half of the modes. The modes have Bose–Einstein statistics, and the structure is frozen at every temperature. Anharmonicity, the long free paths of sound waves, any electrons' heat and a film's interfaces are left out.", "known_error": "It usually reads low, and it failed its check on films. For about 55 bulk oxide glasses at room temperature, it gave a median 0.8 of the measured value, and 0.65 to 1.1 for eight in ten. About a quarter of those were measured as diffusivities, which we multiplied by our own heat capacities. For 19 oxide and nitride films the median was 0.8 too, but that range was 0.5 to 1.6, and it predicted the changes between one laboratory's films no better than assuming none. In–Zn and In–Ga–Zn oxides read 0.45 to 0.75, and no oxide of Hf or Zr could be checked. Other temperatures are nearly unchecked, and the cold values can be much lower still, as Si₃N₄'s was at 100 K.", "numerical_tests": "In tests on three to fourteen oxide cells each, other k-points, a higher cutoff or HSE06 moved the value at 300 K by under 2%. Twice the atoms moved Al₂O₃'s by 2%, and SiO₂'s by −1 ± 8%. VASP's force constants, with our own sum, agreed within 3% in two cells.", "cautions": ["Some of these results are doubtful; see the notes after them."], "at_300_k_w_per_m_k": 0.824, "its_standard_error_over_the_cells": 0.02, "by_cell_at_300_k_w_per_m_k": {"1": 0.888, "2": 0.822, "3": 0.873, "4": 0.799, "5": 0.799, "6": 0.766}, "thermal_diffusivity_at_300_k_mm2_per_s": 0.319, "by_temperature_w_per_m_k": {"100 K": 0.478, "150 K": 0.621, "200 K": 0.717, "250 K": 0.781, "300 K": 0.824, "400 K": 0.876, "500 K": 0.903, "600 K": 0.919}, "notes_on_the_results": {"cautions": ["In cell 5, the Bragg reflections are near or over our limit for a glass, so there may be some crystalline order."]}}, "minimum_thermal_conductivity": {"method": "Cahill and Pohl's formula, for comparison, with the speeds of sound from Voigt's averages of VASP's r²SCAN+rVV10 elastic constants. For those a learned potential proposed how the ions follow a strain.", "known_error": "For about 75 oxides and nitrides, the value at 300 K was a median 1.0 times the measured one, and 0.7 to 1.6 for eight in ten. Such cells' Young's moduli average about a fifth under the measured ones, so the speeds are probably a tenth low.", "longitudinal_and_transverse_speeds_km_per_s": [4.95, 2.4], "at_300_k_w_per_m_k": 0.89, "at_high_temperature_w_per_m_k": 0.99}, "thermodynamics": {"method": "Our harmonic sums over the same r²SCAN+rVV10 modes of our DFT code, at constant volume.", "known_error": "They weren't checked against measurements. They leave out anharmonicity, expansion, the glass transition and the configurational entropy.", "heat_capacity_j_per_g_k": {"100 K": 0.184, "150 K": 0.263, "200 K": 0.323, "250 K": 0.365, "300 K": 0.394, "400 K": 0.43, "500 K": 0.449, "600 K": 0.461}, "vibrational_entropy_at_300_k_j_per_k_and_mole_of_atoms": 23.1, "zero_point_energy_mev_per_atom": 58.4}, "vibrations": {"method": "Our sums over the same harmonic r²SCAN+rVV10 modes and Allen–Feldman diffusivities of our DFT code, with the cells pooled. A participation ratio is 1 where all atoms share a mode's energy equally.", "known_error": "They weren't checked against measurements. In four cells of various glasses, VASP's wavenumbers agreed within about 5 cm⁻¹ (root mean square). So small a cell describes the lowest band poorly, and overstates a localised mode's participation ratio.", "columns": ["per cent of the modes", "their mean diffusivity in mm²/s", "per cent of the conductivity at 300 K", "their mean participation ratio at Γ", "per cent of the infrared intensity at Γ, by the Born charges of every cell"], "by_wavenumber_per_cm": {"0 to 50": [2.0, 0.845, 6.7, 0.2, 0.3], "50 to 100": [10.6, 0.451, 18.3, 0.29, 1.3], "100 to 150": [13.4, 0.413, 20.9, 0.33, 2.4], "150 to 200": [9.9, 0.386, 14.1, 0.36, 3.9], "200 to 250": [8.8, 0.277, 8.7, 0.36, 5.7], "250 to 300": [6.8, 0.164, 3.8, 0.3, 8.5], "300 to 350": [6.6, 0.215, 4.5, 0.25, 16.7], "350 to 400": [6.9, 0.255, 5.3, 0.26, 18.3], "400 to 450": [7.1, 0.262, 5.2, 0.28, 17.6], "450 to 500": [7.1, 0.275, 5.0, 0.28, 10.3], "500 to 550": [7.2, 0.237, 4.0, 0.26, 7.0], "550 to 600": [6.0, 0.193, 2.5, 0.21, 3.8], "600 to 650": [5.0, 0.104, 1.0, 0.12, 2.5], "650 to 700": [2.1, 0.046, 0.2, 0.05, 1.4], "700 to 750": [0.5, 0.008, 0.0, 0.02, 0.4], "750 to 800": [0.1, 0.009, 0.0, 0.01, 0.1]}}, "dielectric_response": {"method": "Perturbation theory in r²SCAN+rVV10 by our DFT code, on a shifted 2×2×2 mesh, with the ions' part from the harmonic modes at Γ. One soft mode can dominate that part in a cell, so these are medians over every cell.", "known_error": "These weren't themselves checked against measurements. In 356 oxide cells both constants were a median 2% above those of a method in VASP, whose static constant erred by about 25% against measured oxides. That one was 1.6 to 1.8 times too high for five of nine films with much La or Zr, and only 0.4 to 0.6 of the four highest measured constants, those of Nb₂O₅, SrTa₂O₆, LaLuO₃ and a bismuth borate.", "electronic_dielectric_constant": 4.57, "static_dielectric_constant": 15.4, "mean_born_charges_e": {"In": 3.22, "O": -2.15, "Zn": 2.14}}, "run_times": ["r²SCAN+rVV10 relaxation, perturbation theory with a field and Allen–Feldman sums in our DFT code, 6 runs (100 to 102 atoms): 640 to 761 s each on 16 vCPUs (AMD EPYC)."]}